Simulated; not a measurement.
{"formula": "NH4CH2NS2", "space_group": "Cc", "property": "relaxed structure and formation energy", "method": {"name": "r²SCAN+rVV10", "program": "dft", "known_error": "On molecular and organic crystals with hydrogen in our tests, none with a Hubbard U, it put 14 formation energies 0.1 eV per atom below their measured enthalpies, and made volumes 5% too small, on average. Its competing phases and elements may have used any of our builds. Put on one zero, their energies agreed within 0.13 meV per atom in nine of ten, but about one magnetic run in fifty ended in another state."}, "notes": ["The hull is built from a list of measured and predicted phases of these elements, in the same method. Most of those were relaxed by a learned potential and then loosely by DFT, which in a few left the potential's cell as it was.", "The formation energy leaves out zero-point energy, which matters with so much hydrogen, and in our tests those of compounds rich in N–H bonds lay 0.06 to 0.19 eV per atom below their measured enthalpies.", "The cohesive energy is relative to free atoms, and not to free molecules.", "A label such as C1 counts that element's sites, in the structure's order.", "The formation energy is relative to graphite, H₂ molecules, N₂ molecules and orthorhombic S₈.", "In a crystal of molecules, the gap in r²SCAN+rVV10 was typically 35 to 45% narrower than by G₀W₀ in our tests."], "structure": {"cell": {"a": 14.846, "b": 9.287, "c": 9.267, "beta": 130.15}, "sites": [["C", "4a", 0, 0.1968, 0], ["C", "4a", 0.085, 0.2559, 0.5474], ["H", "4a", 0.0195, 0.0547, 0.4414], ["H", "4a", 0.0766, 0.1746, 0.2774], ["H", "4a", 0.1713, 0.1577, 0.227], ["H", "4a", 0.1966, 0.4925, 0.0414], ["H", "4a", 0.1976, 0.4264, 0.8738], ["H", "4a", 0.2846, 0.0939, 0.951], ["H", "4a", 0.2933, 0.4444, 0.5151], ["H", "4a", 0.2908, -0.0123, 0.6211], ["H", "4a", 0.3127, 0.3912, 0.1056], ["H", "4a", 0.3792, 0.0405, 0.5791], ["H", "4a", 0.402, 0.1224, 0.1793], ["H", "4a", 0.4133, 0.3105, 0.8588], ["N", "4a", -0.0006, 0.1592, 0.4414], ["N", "4a", 0.0892, 0.1721, 0.1824], ["N", "4a", 0.2504, 0.4655, 0.0103], ["N", "4a", 0.339, 0.0474, 0.0837], ["S", "4a", 0.0263, 0.1884, 0.8455], ["S", "4a", 0.0496, 0.4323, 0.5385], ["S", "4a", 0.2283, 0.196, 0.6839], ["S", "4a", 0.3633, 0.27, 0.4301]], "relaxed_in": "r²SCAN+rVV10", "before_relaxation": {"source": "a calculated one from the Materials Project", "space_group": "Cc", "cell": {"a": 14.598, "b": 9.567, "c": 9.61, "beta": 129.04}, "sites": [["C", "4a", 0, 0.1951, 0], ["C", "4a", 0.1047, 0.2646, 0.5697], ["H", "4a", 0.042, 0.0675, 0.4658], ["H", "4a", 0.0721, 0.1872, 0.2642], ["H", "4a", 0.173, 0.1656, 0.2228], ["H", "4a", 0.2105, 0.474, 0.0544], ["H", "4a", 0.2239, 0.4007, 0.906], ["H", "4a", 0.2753, 0.092, 0.9971], ["H", "4a", 0.2921, 0.4474, 0.5047], ["H", "4a", 0.3305, 0.021, 0.6701], ["H", "4a", 0.3441, 0.4043, 0.1288], ["H", "4a", 0.3921, 0.0075, 0.5688], ["H", "4a", 0.408, 0.1268, 0.1973], ["H", "4a", 0.4334, 0.3021, 0.8718], ["N", "4a", 0.0212, 0.1712, 0.4538], ["N", "4a", 0.0879, 0.1755, 0.1753], ["N", "4a", 0.2673, 0.4569, 0.0242], ["N", "4a", 0.3514, 0.0474, 0.1094], ["S", "4a", 0.0299, 0.1783, 0.8539], ["S", "4a", 0.0667, 0.4363, 0.5552], ["S", "4a", 0.2468, 0.2045, 0.7272], ["S", "4a", 0.3624, 0.2668, 0.4314]]}}, "values": {"formation_energy_eV_per_atom": -0.261, "energy_above_hull_meV_per_atom": 35, "cohesive_energy_eV_per_atom": 3.67, "band_gap_eV": 2.9, "gap_is_direct": false, "least_direct_gap_eV": 3.08, "density_g_per_cm3": 1.5, "volume_Å3_per_atom": 11.1, "magnetic_order": "none", "dimensions_of_bonding": 0, "is_polar": true, "nearest_neighbours_Å": {"H–N": 1.01, "C–N": 1.33, "C–S": 1.71}, "neighbours": {"C1 and C2": "1 N at 1.33 Å and 2 S at 1.71 to 1.72 Å", "H1, H3, H4, H5, H7, H8, H10, H11 and H12": "1 N at 1.01 to 1.04 Å, facing 1 S at 2.27 to 2.47 Å (N–H···S 140 to 170°)", "H2": "1 N at 1.01 Å, facing 1 N at 2.43 Å (N–H···N 166°)", "H6": "1 N at 1.03 Å, facing 1 S at 2.25 Å (N–H···S 159°)", "H9": "1 N at 1.03 Å, facing 1 S at 2.54 Å (N–H···S 150°)", "N1 and N2": "2 H at 1.01 to 1.02 Å (119 to 120° apart) and 1 C at 1.33 Å", "N3 and N4": "4 H at 1.03 to 1.04 Å", "S1, S2, S3 and S4": "1 C at 1.71 to 1.72 Å"}, "lowest_mixture_of_other_formulas": [{"formula": "(NH4)2S5", "space_group": "P2_1/c", "share_of_atoms": 0.455, "formation_energy_eV_per_atom": -0.3, "structure_is_from": "the Materials Project"}, {"formula": "(NH4)2S", "space_group": "Fm-3m", "share_of_atoms": 0.333, "formation_energy_eV_per_atom": -0.377, "structure_is_from": "OQMD"}, {"formula": "C3H6N6", "space_group": "P2_1/c", "share_of_atoms": 0.151, "formation_energy_eV_per_atom": -0.23}, {"formula": "C", "share_of_atoms": 0.061}], "energy_above_that_mixture_meV_per_atom": 35}, "notes_on_the_results": {"notes": ["DFT reaches this structure both by itself and after a learned potential has taken the relaxation's first steps. No distortion of lower symmetry was looked for, except any that an order of spins or orbitals brings, so the crystal may be unstable against one.", "The strongest bonds, judged by their lengths, form separate CH₂NS₂ and NH₄ groups, and the shortest contact between those is H–S at 2.25 Å. Between atoms other than H it is N–S at 3.24 Å.", "Another structure of this formula, one from the Materials Project in space group Pca2_1, lies 8 meV per atom below the crystal. That structure has a formation energy of −0.269 eV per atom and 10.8 Å³ per atom, and is listed with 44 atoms in its primitive cell. It is made of separate CH₂NS₂ and NH₄ groups with the same bonds as the crystal's. On its own mesh of k-points, that structure's gap is 3.0 eV in r²SCAN+rVV10. The Materials Project or the COD lists a sample in that space group.", "No moments survive from a start with parallel spins.", "The band gap is indirect, from the zone-boundary point k = (0.5, 0.5, −0.5) to the zone-boundary point k = (1, 0, 0). The least direct gap lies at the zone-boundary point k = (1, 0, 0). Here k is in the reciprocal axes of the conventional cell."]}, "run_times": {"relaxation_and_ground_state": ["The learned potential PET-MAD, first guess at the structure, which DFT may not use (44 atoms): 21 s on 4 vCPUs (Intel Xeon).", "r²SCAN+rVV10 single point, 2 runs (44 atoms, spin-polarised): 10 s (24 k-points) and 15 s (16 k-points) on 16 vCPUs.", "r²SCAN+rVV10 relaxation, 3 runs (44 atoms): from 32 s (16 k-points, 10 steps) to 40 s (16 k-points, 11 steps) on 16 vCPUs (Intel Xeon), summing to 1.8 min.", "r²SCAN+rVV10 single point with band energies, 3 runs (44 atoms, 24 k-points): from 8 s (bands at 15 k-points) to 34 s (bands at 73 k-points) on 16 vCPUs, summing to 56 s.", "Together these used 51 vCPU-minutes."]}}